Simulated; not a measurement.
{"formula": "Cr2RhTe4", "space_group": "Fdd2", "property": "magnetic ground state among collinear orders", "method": {"name": "r²SCAN", "program": "dft", "known_error": "On metals of V to Ni other than oxides and halides in our tests, it told rightly whether a magnet has a net moment or is an antiferromagnet in 82 of 96, made strong magnets' net moments 14% too large on average, and gave moments to 13 of 22 that have no magnetic order. Its competing phases and elements may have used any of our builds. Put on one zero, their energies agreed within 0.13 meV per atom in nine of ten, but about one magnetic run in fifty ended in another state."}, "notes": ["The moments are spins alone, and a site's is that within a sphere whose radius is about 0.4 of its atom's shortest bond.", "A label such as Te1 counts that element's sites, in the structure's order.", "The values with spin–orbit coupling rest on a further run, with no atom moved and the spins started along c. All the others leave it out.", "The polarisation is averaged over about 0.1 eV.", "Moments that are too large can reverse the polarisation's sign, as they do in iron.", "In our tests r²SCAN made most magnetic metals' net moments too large, a few by over half. A weak moment can be several times too large, and even a large one may not be real."], "caution": "Some of these results are doubtful; see the notes after them.", "structure": {"cell": {"a": 11.908, "b": 13.962, "c": 8.101}, "sites": [["Cr", "16b", 0.011, 0.243, 0], ["Rh", "8a", 0, 0, 0.2318], ["Te", "16b", 0.1198, 0.0869, 0.4951], ["Te", "16b", 0.1206, 0.3294, 0.2566]], "relaxed_in": "r²SCAN", "starting_structure": "a calculated one from the Alexandria database"}, "values": {"magnetic_order": "ferromagnetic", "kind_of_order_is_decided_in_this_method": true, "net_moment_μB_per_formula_unit": 7.0, "magnetisation_T": 0.48, "site_moments_μB": {"Cr": 3.39, "Rh": 0.27, "Te1": -0.1, "Te2": -0.15}, "spin_polarisation_at_fermi_level_percent": 95, "with_spin_orbit": {"sizes_of_spin_moments_μB": {"Cr": 3.4, "Rh": 0.26}, "net_spin_moment_μB_per_formula_unit": 7.03}, "without_it_on_the_same_k_points": {"sizes_of_spin_moments_μB": {"Cr": 3.39, "Rh": 0.27}, "net_spin_moment_μB_per_formula_unit": 7.02}, "list_of_orders": [{"order": "parallel spins", "energy_meV_per_magnetic_atom": 0}, {"order": "spins opposed in none of the Cr–Cr pairs at 4.06 Å, 1/4 at 4.86 Å, 1/4 at 5.15 Å, 1/4 at 5.17 Å and half at 6.79 Å", "energy_meV_per_magnetic_atom": 33}, {"order": "spins opposed in none of the Cr–Cr pairs at 4.06 Å, half at 4.86 Å, half at 5.15 Å, half at 5.17 Å and all at 6.79 Å", "energy_meV_per_magnetic_atom": 46}, {"order": "spins opposed in none of the Cr–Cr pairs at 4.06 Å, half at 4.86 Å, half at 5.15 Å, half at 5.17 Å and none at 6.79 Å", "energy_meV_per_magnetic_atom": 57}, {"order": "spins opposed in all of the Cr–Cr pairs at 4.06 Å, all at 4.86 Å, none at 5.15 Å, all at 5.17 Å and all at 6.79 Å", "energy_meV_per_magnetic_atom": 77}]}, "ground_state": {"method": "r²SCAN", "program": "dft", "energy_above_hull_meV_per_atom": 57}, "notes_on_the_results": {"notes": ["By their coarse meshes of k-points, the list's energies can be several meV off.", "This is the lowest state found from 11 collinear starts. The list's distances and energies, per Cr, are from rougher runs with fewer k-points, on the structure relaxed from parallel spins. With the two compared states relaxed and with the full k-points, the best other state of short period (spins opposed in none of the pairs at 4.06 Å, half at 4.86 Å, half at 5.15 Å, half at 5.17 Å and all at 6.79 Å) lies 38 meV per Cr higher. An order that turns over less often, as with two layers up and two down, or unevenly, as with one spin in four, lies closer to parallel spins, at +33 meV per Cr in the rougher runs, but isn't counted as the best other state. The list leaves out further states, from +60 up."]}}